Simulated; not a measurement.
{"formula": "KAg4F7", "space_group": "Cm", "property": "relaxed structure and formation energy", "method": {"name": "r²SCAN", "program": "dft", "known_error": "On oxides and halides in our tests, it missed measured formation enthalpies by 0.07 eV per atom and volumes by 1% on average. Its competing phases and elements may have used any of our builds. Put on one zero, their energies agreed within 0.13 meV per atom in nine of ten, but about one magnetic run in fifty ended in another state."}, "notes": ["The hull is built from a list of measured and predicted phases of these elements, in the same method. Most of those were relaxed by a learned potential and then loosely by DFT, which in a few left the potential's cell as it was.", "In our tests the cohesive energies of 22 transition metals missed by 0.4 eV per atom on average, and a compound carries its elements' errors in proportion.", "A label such as Ag1 counts that element's sites, in the structure's order.", "The formation energy is relative to bcc K, fcc Ag and F₂ molecules.", "Our list of phases has no other structure of this formula, so none was compared.", "Its gap is called direct or indirect in the zone of the magnetic cell, which is twice as large as the crystal's primitive cell and folds its bands.", "r²SCAN can choose the wrong magnetic order, or give one to a crystal that really has none."], "caution": "Some of these results are doubtful; see the notes after them.", "values": {"formation_energy_eV_per_atom": -1.57, "energy_above_hull_meV_per_atom": 6, "cohesive_energy_eV_per_atom": 3.11, "band_gap_eV": 0.73, "gap_is_direct": true, "least_direct_gap_eV": 0.73, "density_g_per_cm3": 5.64, "volume_Å3_per_atom": 14.81, "magnetic_order": "antiferromagnetic", "kind_of_order_is_decided_in_this_method": true, "net_moment_μB_per_formula_unit": 0.0, "dimensions_of_bonding": 3, "is_polar": true, "nearest_neighbours_Å": {"Ag–F": 2.09, "K–F": 2.64}, "neighbours": {"K": "8 F at 2.64 to 2.73 Å", "Ag1": "6 F (4 at 2.09 to 2.13 and 2 at 2.63 Å) [AgF₆ octahedron, uneven bonds, angles 79 to 101°]", "Ag2": "7 F at 2.31 to 2.73 Å", "F1": "2 Ag at 2.13 Å (141° apart) and 2 K at 2.66 and 2.73 Å", "F2": "3 Ag (1 at 2.10, 1 at 2.43 and 1 at 2.63 Å) and 2 K at 2.64 and 2.72 Å", "F3": "4 Ag (1 at 2.09 and 3 at 2.35 to 2.72 Å) and 1 K at 2.71 Å", "F4": "5 Ag at 2.12 to 2.73 Å"}, "shortest_distances_of_other_pairs_Å": {"Ag–Ag": 3.38, "K–K": 3.4, "K–Ag": 3.52}, "lowest_mixture_of_other_formulas": [{"formula": "Ag3F4", "space_group": "I-42d", "share_of_atoms": 0.583, "formation_energy_eV_per_atom": -1.241, "structure_is_by_analogy": true}, {"formula": "KAgF3", "space_group": "Pnma", "share_of_atoms": 0.417, "formation_energy_eV_per_atom": -2.045, "structure_is_from": "the Materials Project"}], "energy_above_that_mixture_meV_per_atom": 6}, "structure": {"cell": {"a": 5.71, "b": 18.566, "c": 3.405, "beta": 100.09}, "sites": [["K", "2a", 0, 0, 0], ["Ag", "4b", 0.0072, 0.3917, 0.2763], ["Ag", "4b", 0.0209, 0.2013, 0.6183], ["F", "2a", 0.6288, 0, 0.3733], ["F", "4b", 0.2268, 0.0878, 0.5852], ["F", "4b", 0.2852, 0.3696, 0.9686], ["F", "4b", 0.3625, 0.213, 0.1543]], "relaxed_in": "r²SCAN", "before_relaxation": {"source": "a calculated one from the Alexandria database", "space_group": "P1", "cell": {"a": 3.59, "b": 5.821, "c": 10.062, "alpha": 105.13, "beta": 97.12, "gamma": 98.71}, "sites": [["K", "1a", 0, 0, 0], ["Ag", "1a", 0.1909, 0.4087, 0.7828], ["Ag", "1a", 0.3995, 0.624, 0.2143], ["Ag", "1a", 0.4361, 0.8489, 0.6223], ["Ag", "1a", 0.805, 0.2263, 0.3798], ["F", "1a", 0.0217, 0.1315, 0.5738], ["F", "1a", 0.1097, 0.9242, 0.2659], ["F", "1a", 0.3639, 0.6364, 0.999], ["F", "1a", 0.4191, 0.5666, 0.4235], ["F", "1a", 0.5064, 0.1346, 0.8278], ["F", "1a", 0.6684, 0.3075, 0.1722], ["F", "1a", 0.8428, 0.6548, 0.7292]]}}, "notes_on_the_results": {"notes": ["DFT reaches this structure both by itself and after a learned potential has taken the relaxation's first steps. No distortion of lower symmetry was looked for, except any that an order of spins or orbitals brings, so the crystal may be unstable against one.", "The crystal's relaxation began in space group P1 with 12 atoms in the primitive cell, and ended within 0.03 Å of the higher symmetry of space group Cm.", "Through its 6 F, Ag1 shares edges with 5 Ag, and corners with 5 Ag (Ag–F–Ag 114 to 160°). Through its 7 F, Ag2 shares faces with 2 Ag, edges with 5 Ag, and corners with 8 Ag. That count leaves out K.", "Without a U, the gap in r²SCAN of a compound with moments on an open d shell can be several times too narrow."]}, "run_times": {"relaxation_and_ground_state": ["The learned potential PET-MAD, first guess at the structure, which DFT may not use (12 atoms): 16 s on 4 vCPUs (AMD EPYC).", "r²SCAN single point, 5 runs (12 atoms): from 24 s (80 k-points, light settings) to 41 s (56 k-points, spin-polarised) on 4 vCPUs (Intel Xeon), summing to 2.9 min.", "r²SCAN single point, 58 runs (spin-polarised): from 7 s (12 atoms, 96 k-points, light settings) to 51 s (12 atoms, 240 k-points) on 16 vCPUs, summing to 21 min.", "r²SCAN relaxation, 19 runs: from 21 s (12 atoms, 252 k-points, spin-polarised, 2 steps) to 5.8 min (12 atoms, 256 k-points, spin-polarised, 20 steps) on 16 vCPUs, summing to 27 min.", "r²SCAN single point with band energies, 2 runs (24 atoms, 140 k-points, spin-polarised): 93 s (bands at 23 k-points) and 4.3 min (bands at 224 k-points) on 16 vCPUs (Intel Xeon).", "Together these used 15 vCPU-hours."]}}